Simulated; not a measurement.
{"material": "amorphous Bi₅₃Pb₃₃Ta₁₄ oxide", "family": "optical oxide films and glasses", "design": {"base": "Bi", "second": "Pb", "second_percent": 33, "third": "Ta", "third_percent": 14, "fourth": null, "fourth_percent": 0}, "nominal_atomic_percent": {"Bi": 21.41, "O": 59.6, "Pb": 13.33, "Ta": 5.66}, "method": "One cell of this glass, which learned potentials quenched from the melt and DFT then relaxed. One cell's values scatter about the glass's. Springs kept the hot anions from pairing. So fast a quench leaves more disorder than a real glass has, and the composition may really crystallise or unmix. VASP then calculated the cells in r²SCAN+rVV10 at one k-point, without spin. A cell counts as relaxed if no force is over 0.15 eV/Å. A learned potential proposes how the ions follow a strain or a field, and directions in which it slides are pinned. That can leave one cell's modulus a fifth too high. The moduli are Voigt's averages, an upper bound. Neighbours are counted within 1.32 times the cation's usual distance to its three nearest anions, and their means are over the cations. The mean bond length averages each kind of bond's median. The formation energy is from the elements' crystals and molecules, whose runs had their own cutoff and k-meshes, with no correction. The electrons' responses are plain r²SCAN's. The spectrum is of independent electrons on a finer mesh, with the empty bands raised by HSE06's shift. Tauc's line is fitted where α is 30,000 to 200,000 per cm, and no gap is given where it ends well below the cells' lowest transitions. The index is at 633 nm, from ε∞ in a finite field, with that spectrum's dispersion.", "check_against_measurements": {"summary": "Against measurements on dense films and bulk glasses of oxides and oxynitrides, this method's mean error, and its root-mean-square error in a change, were: density 1% low and 5% (45 cases); Young's modulus 18% low and 21% (29 cases); index 1% high and 3% (34 cases); dielectric constant κ 3% low and 37% (76 cases); Tauc gap 13% low and 23% (31 cases, and 1 with no value). Over amorphous materials of all sorts, they were 1% high and 2% for 50 bond lengths, and 1% high and 13% for 53 coordination numbers. No formation energy or thermal conductivity was compared.", "properties": {"density": {"bar": "met", "least_change_taken_as_resolved": "12%"}, "Young's modulus": {"bar": "missed, with an error in a change of 21% (23% among films), against a bar of 11% and 64% for predicting no change", "least_change_taken_as_resolved": "26%"}, "refractive index": {"bar": "missed, with an error in a change of 4.1% among films, against a bar of 3.5% and 19% for predicting no change", "least_change_taken_as_resolved": "7%"}, "dielectric constant κ": {"bar": "missed, with an error in a change of 37% (45% among films), against a bar of 15% and 90% for predicting no change", "least_change_taken_as_resolved": "57%"}, "Tauc gap": {"bar": "missed, with an error in a change of 23%, against a bar of 9% and 39% for predicting no change", "least_change_taken_as_resolved": "26%"}, "mean bond length": {"bar": "missed, with an error in a change of 2.7% among films, against a bar of 2% and 22% for predicting no change", "least_change_taken_as_resolved": "4%"}, "mean coordination number": {"bar": "missed, with an error in a change of 13% (15% among films), against a bar of 10% and 69% for predicting no change", "least_change_taken_as_resolved": "17%"}}}, "atoms_in_the_cell": {"Bi": 22, "O": 61, "Pb": 13, "Ta": 6}, "density_g_per_cm3": 8.484, "youngs_modulus_gpa": 39.948, "mean_coordination": 4.951, "mean_bond_length_angstrom": 2.271, "formation_energy_ev_per_atom": -1.645, "bulk_modulus_gpa": 36.119, "shear_modulus_gpa": 15.182, "failures": [], "structure_from_the_learned_potential": {"cubic_cell_side_angstrom": 12.374, "positions_angstrom": {"Bi": [[0.55, 9.572, 6.754], [7.752, 9.757, 11.957], [3.296, 1.618, 2.51], [7.448, 9.838, 7.986], [1.824, 7.05, 3.761], [6.58, 1.981, 9.526], [0.44, 2.175, 10.216], [4.482, 7.517, 6.152], [0.377, 0.096, 1.705], [9.432, 6.875, 1.904], [10.054, 10.724, 4.556], [0.047, 5.632, 8.871], [11.808, 9.269, 1.268], [6.502, 0.309, 0.957], [4.877, 10.155, 10.223], [4.747, 4.218, 5.041], [6.07, 10.471, 3.558], [10.496, 8.379, 9.886], [3.367, 5.08, 0.598], [1.034, 2.886, 5.554], [6.26, 6.775, 10.997], [11.072, 6.6, 5.704]], "O": [[6.321, 11.255, 11.273], [5.154, 2.353, 8.13], [5.259, 5.37, 6.79], [7.809, 2.551, 3.466], [10.44, 4.891, 9.288], [3.614, 12.025, 10.373], [11.284, 11.09, 6.276], [7.835, 10.052, 5.548], [10.655, 9.16, 11.871], [2.26, 10.259, 8.108], [10.874, 5.691, 0.386], [5.446, 10.637, 8.168], [11.228, 11.35, 2.684], [1.59, 2.36, 3.562], [2.353, 1.727, 0.486], [6.016, 8.382, 12.342], [7.361, 3.639, 5.884], [6.01, 0.257, 3.132], [4.392, 0.224, 0.638], [9.12, 11.571, 10.867], [3.481, 6.894, 1.711], [11.615, 10.004, 9.04], [9.99, 1.972, 10.137], [5.704, 5.586, 0.396], [3.699, 6.037, 4.772], [11.595, 0.53, 12.124], [0.589, 4.811, 4.839], [7.318, 3.905, 9.634], [8.315, 6.12, 5.257], [5.204, 2.183, 11.19], [4.284, 9.765, 2.625], [2.89, 3.335, 6.385], [9.831, 8.33, 5.673], [2.319, 11.882, 2.847], [11.033, 6.519, 3.221], [6.291, 4.898, 3.563], [4.33, 10.966, 4.982], [2.577, 2.175, 10.099], [9.992, 3.801, 4.546], [0.284, 0.249, 9.224], [7.164, 10.748, 1.465], [8.577, 5.033, 2.39], [4.074, 3.768, 2.044], [8.277, 6.609, 11.298], [0.011, 3.058, 8.305], [0.844, 7.804, 0.388], [2.972, 8.507, 4.889], [12.063, 7.076, 10.441], [9.092, 0.272, 4.549], [7.181, 7.956, 7.151], [1.194, 5.202, 1.268], [6.858, 8.949, 9.868], [1.627, 10.864, 5.377], [5.967, 7.959, 4.776], [0.842, 4.853, 10.911], [8.895, 1.353, 0.64], [0.787, 10.72, 0.598], [11.444, 7.273, 7.822], [1.676, 9.134, 2.766], [0.347, 7.821, 5.22], [8.241, 8.228, 3.331]], "Pb": [[5.7, 7.202, 2.278], [3.553, 11.774, 7.103], [1.199, 10.745, 10.108], [9.815, 1.686, 2.959], [2.926, 9.081, 0.837], [11.838, 4.383, 2.903], [7.053, 1.14, 5.046], [6.497, 3.778, 1.562], [7.375, 5.307, 7.536], [3.572, 3.795, 8.473], [9.114, 4.533, 11.176], [10.688, 11.905, 8.328], [10.181, 3.045, 8.072]], "Ta": [[2.77, 10.361, 3.947], [8.226, 4.381, 4.332], [3.634, 1.176, 11.474], [0.221, 6.064, 12.23], [7.955, 8.116, 5.207], [9.857, 0.732, 11.552]]}}, "structure_relaxed_by_dft": {"cubic_cell_side_angstrom": 12.233, "positions_angstrom": {"Bi": [[0.55, 9.319, 6.698], [7.701, 9.639, 11.88], [3.293, 1.599, 2.517], [7.452, 9.776, 7.889], [1.781, 6.959, 3.645], [6.531, 1.894, 9.402], [0.4, 2.166, 10.03], [4.375, 7.438, 6.148], [0.405, 0.208, 1.636], [9.279, 6.782, 1.768], [9.867, 10.462, 4.507], [0.138, 5.576, 8.736], [11.737, 9.224, 1.455], [6.398, 0.345, 0.955], [4.871, 10.072, 10.104], [4.661, 4.147, 4.937], [6.0, 10.383, 3.571], [10.356, 8.299, 9.87], [3.294, 4.971, 0.598], [0.951, 2.864, 5.522], [6.192, 6.709, 10.828], [10.924, 6.48, 5.53]], "O": [[6.341, 11.22, 11.16], [5.087, 2.279, 8.01], [5.147, 5.294, 6.741], [7.697, 2.464, 3.439], [10.379, 4.844, 9.247], [3.596, 11.926, 10.171], [11.13, 10.783, 6.2], [7.757, 9.964, 5.491], [10.47, 8.893, 11.919], [2.404, 10.007, 8.102], [10.738, 5.61, 0.301], [5.492, 10.643, 8.092], [11.054, 11.33, 2.561], [1.531, 2.35, 3.503], [2.344, 1.82, 0.485], [5.883, 8.33, 12.175], [7.237, 3.559, 5.85], [5.843, 0.307, 3.149], [4.252, 0.142, 0.606], [9.195, 11.235, 10.57], [3.396, 6.839, 1.677], [11.496, 9.874, 8.943], [9.795, 1.894, 9.957], [5.597, 5.532, 0.36], [3.632, 5.991, 4.705], [11.531, 0.573, 11.832], [0.545, 4.817, 4.776], [7.24, 3.848, 9.512], [8.219, 6.019, 5.205], [5.175, 2.182, 11.102], [4.209, 9.62, 2.65], [2.813, 3.347, 6.339], [9.666, 8.246, 5.659], [2.253, 11.779, 2.845], [10.927, 6.47, 3.066], [6.245, 4.871, 3.536], [4.256, 10.893, 4.982], [2.536, 2.181, 9.961], [9.908, 3.711, 4.581], [0.358, 0.261, 9.015], [7.11, 10.671, 1.525], [8.539, 4.884, 2.355], [4.048, 3.765, 2.145], [8.206, 6.521, 11.252], [12.213, 3.076, 8.079], [0.876, 7.773, 0.41], [2.833, 8.434, 4.914], [12.027, 7.069, 10.29], [8.993, 0.218, 4.584], [7.028, 7.875, 7.079], [1.146, 5.185, 1.32], [6.872, 8.857, 9.789], [1.561, 10.801, 5.396], [5.838, 7.897, 4.727], [1.017, 4.885, 10.831], [8.77, 1.07, 0.579], [0.801, 10.643, 0.575], [11.432, 7.158, 7.616], [1.613, 9.079, 2.726], [0.211, 7.851, 4.997], [8.122, 8.141, 3.286]], "Pb": [[5.593, 7.161, 2.26], [3.457, 11.698, 7.115], [1.235, 10.595, 10.005], [9.724, 1.513, 2.939], [2.934, 9.088, 0.791], [11.699, 4.279, 2.787], [6.934, 1.093, 5.091], [6.453, 3.746, 1.515], [7.259, 5.247, 7.496], [3.587, 3.808, 8.387], [9.034, 4.414, 11.101], [10.59, 11.775, 8.15], [9.979, 3.092, 7.906]], "Ta": [[2.698, 10.272, 3.983], [8.141, 4.248, 4.281], [3.593, 1.19, 11.329], [0.242, 6.069, 12.076], [7.814, 7.951, 5.151], [9.76, 0.594, 11.315]]}}, "run_times": ["melt and quench on the learned potential PET-MAD-S 1.6 (with VASP's single points, to correct its pressure), 6 runs (98 to 104 atoms): 5,244 to 7,832 s each on 4 vCPUs (AMD EPYC, Intel Xeon).", "r²SCAN+rVV10 relaxation in VASP, 6 runs (98 to 104 atoms): 1,056 to 2,638 s each on 16 vCPUs (AMD EPYC, Intel Xeon).", "r²SCAN response to a field in VASP, 4 runs (98 to 104 atoms): 1,547 to 2,372 s each on 16 vCPUs (AMD EPYC, Intel Xeon).", "r²SCAN+rVV10 force constants in VASP, 4 runs (98 to 104 atoms): 715 to 1,084 s each on 16 vCPUs (AMD EPYC, Intel Xeon).", "r²SCAN+rVV10 elastic constants in VASP, 6 runs (98 to 104 atoms): 1,039 to 2,005 s each on 16 vCPUs (AMD EPYC, Intel Xeon).", "HSE06 levels in VASP, 4 runs (98 to 104 atoms): 332 to 378 s each on 16 vCPUs (AMD EPYC).", "r²SCAN optical spectrum in VASP, 4 runs (98 to 104 atoms): 1,242 to 1,610 s each on 16 vCPUs (AMD EPYC).", "r²SCAN response to a field in VASP (again, by damped steps, as the Born charges had missed their sum rule) (98 atoms): 3,814 s on 16 vCPUs (AMD EPYC)."]}